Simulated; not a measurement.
{"film": "amorphous In–Ga–Zn oxide (In:Ga:Zn = 2:3:1)", "defect": "one added H", "series": "Added H atoms in amorphous In–Ga–Zn oxide (In:Ga:Zn = 2:3:1), from site to site", "method": "Plane-wave PAW DFT in our DFT code, at the one k-point (¼, ¼, ¼) and at the film's own fixed lattice. r²SCAN found the structures, with the middle of a smooth cutoff at 330 eV in the searches and then at 540 eV. HSE06, DD-PBE0 and HISS are single points at those structures, at 510 eV. DD-PBE0 has 1/ε∞ = 0.282 of exact exchange, by the film's calculated ε∞, and HISS is a double range-separated hybrid. An even number of electrons was relaxed without spin, and then tested for a lower magnetic state in r²SCAN, but in the hybrids only at saddles with a narrow gap. \"HSE06, relaxed\" is no single point, but has each structure converged again in HSE06. At each charge DFT relaxed starting structures about the site, and for a full shell that stayed there a learned potential proposed more. The lowest form at the site was taken, which needn't be the lowest in the cell. Where hops were searched, it then settled, step by step, into any lower minimum that it reaches with its electrons kept, either over less than 0.2 eV or, if that minimum is no hop away, by a way no higher than its lowest hop. Values are for the settled form unless they say otherwise. H was searched throughout one sphere, of radius 3.5 Å about an O, so its forms lie at different places. At +1 it's a hydroxyl. At −1 it was searched as H⁻ on metal, and separately as a hydroxyl beside two electrons that metals trap within 4.2 Å of the H, and a level takes the lower of those in each method unless it says otherwise. That second search mostly began by drawing two metals together as the O between them made way. It had no learned potential, hops or settling, so how fast its form arises is unknown, and charge 0 wasn't started from it. A formation energy has the Fermi level at the conduction edge, counts O from ½O₂ and H from ½H₂ at rest, and has Kumagai and Oba's correction for a charge's images. A level (q/q′) is the Fermi level at which those charges tie. Levels are counted from the same method's conduction edge in the perfect cell, with its atoms at rest, so a negative one is in the gap and a positive one in the band. That edge is at Γ, from a 2×2×2 mesh. Electrons that spread over more than a quarter of the atoms are the band's, and give no value. Atoms' shares and charges, lengths and harmonic wavenumbers are r²SCAN's. A free energy adds the ideal gas and three modes for each atom that comes or goes, and no other change in the film's vibrations or edges. To see whether the glass itself had relaxed, each full shell's form was undone, with any missing O put back in the best of up to 25 holes. A form one hop away wasn't, and may include such a gain. It's the end of one of the lowest few hops, and others may end lower. In, Ga and Zn count as bonded to O within 2.65, 2.35 and 2.5 Å, and to H within 2.45, 2.2 and 2.25. A bond to O is broken or made if it passes that by 0.15 Å on both sides. Coordinates are in Å from the O, the vacant site, the H or the middle of two H.", "film's_making": "The film is modelled by 8 cubic, periodic and stoichiometric cells of 174 atoms, with no surface and no hydrogen of their own. A learned potential cooled each from a melt, at 10 K/ps from 1,900 to 700 K, at no pressure. r²SCAN relaxed the cells to zero pressure, though a cube keeps a shear stress of about 1 GPa, and aged them: it put a vacancy (neutral, and +2) or a proton at each O, or a hydride beside each metal atom, relaxed, undid that and relaxed again, and kept any form that was over 0.04 eV lower with no O–O or metal–metal bond. A wider search can still find lower ones. A sputtered or ALD film isn't made so, and its structure may differ.", "known_errors": "At 34 sites r²SCAN's search was repeated with twice the effort and another seed. Of their 60 forms, 49 kept their energy within 0.05 eV. Seven came out lower, by up to 0.4 eV (about 30% of r²SCAN's gap), and four higher, by up to 0.75. Forms in five compositions were relaxed again in cells eight times as large, in r²SCAN at the lower cutoff and with no new search. Some bare vacancies then gave their electrons to the band, and fell by 0.4 to 1.5 eV (30% of r²SCAN's gap or more), so the small cell can hold forms that a film wouldn't. They were all three neutral ones whose filled level lay within 0.3 eV of the conduction edge, three of 13 from there to 0.7, and seven of nine at +1 within 0.6, but none of 13 deeper forms. With electrons kept at the defect, 39 levels moved by 0.05 eV (root mean square; 4% of that gap), and 81 formation energies by 0.06, but 20 others, in which more than five atoms move over 0.5 Å, by 0.18 (15%). At the same structures, 16 r²SCAN levels differed in VASP by 0.04 eV, and 40 formation energies by 0.07 (root mean squares; 3 and 5% of the gap). From each method's conduction edge, 29 levels lay on average 0.57 eV higher in r²SCAN than in the RPA with G₀W₀'s edge, and 0.40 higher in HSE06 (19 and 14% of G₀W₀'s gap). DD-PBE0's and HISS's differed from the RPA's by 2 and 5% of it (root mean squares), though their gaps are 17% wider. Those tests were made before the hydroxyl was searched at −1. With about twice the starts its energy stayed within 0.05 eV at 17 of 24 sites, fell at six, by up to 0.3 eV (about 25% of r²SCAN's gap), and rose at one, by 0.4. A site then also starts from the whole cell's other minima, which lowered about one in eight, by a median of 0.3 eV and up to 1.2. Others may be missed by as much. In cells eight times as large, 20 forms with two electrons trapped beside one H were relaxed again too. Five of the nine whose filled level lay over r²SCAN's conduction edge or within 0.3 eV of it gave them to the band, but none of 11 deeper ones. With their electrons kept, their levels moved by 0.05 eV (root mean square; 3% of r²SCAN's gap). With the hydroxyl, 13 r²SCAN levels differed in VASP by 0.02 eV (2% of the gap), and 11 lay on average 0.57 eV over the RPA's, HSE06's 0.36 over, DD-PBE0's 0.04 under and HISS's 0.06 over (19, 12, 1 and 2% of G₀W₀'s gap). The correction for images puts its whole charge at the H, which by a model of two point charges lowers its level by about 0.02 eV.", "lab_check": "We found no measured thermodynamic level or formation energy of this defect in an amorphous film, so those and their trends with composition are unchecked. r²SCAN and HSE06 make H a shallow donor in crystalline ZnO, In₂O₃ and β-Ga₂O₃, as H or muonium is observed to be, while DD-PBE0 and HISS put its (+1/−1) level 0.3 eV under β-Ga₂O₃'s conduction edge. In dense amorphous InGaZnO₄ each method makes the lowest H⁺ stabler than the lowest H⁻ up to the conduction edge, in all eight cells, and in HSE06 no neutral atom was stable at any of 58 sites, as measured carriers and muons imply. A hydroxyl beside two trapped electrons, which was searched after that check, is stabler than the cell's lowest H⁺ at the edge in one of them in DD-PBE0 and HISS, and in none in r²SCAN or HSE06. With no bar set, H⁻'s filled level there (at the 50 or so sites where it stood out from the valence band) was on average 27% shallower in HSE06 than a measured state that grows with H but may be OH's, and 3 to 6% deeper in HISS and DD-PBE0. Five of hydrogen's harmonic wavenumbers in crystalline ZnO and In₂O₃ were 5.3% from measured ones in r²SCAN (root mean square, with the stretches' anharmonicity taken out), which just misses our bar of 5%. HSE06's gap of amorphous InGaZnO₄ is 21% under measured ones, and DD-PBE0's and HISS's are 8 to 9% over.", "cell": {"atoms": "In24 Ga36 Zn12 O102", "side_Å": 13.03, "film's_density_g/cm³": 5.81}, "site": "cell 1, site 82, an O that was chosen at random, apart from its cell's others", "cell's_gap_eV": {"r²SCAN": 1.36, "HSE06": 2.52, "DD-PBE0": 3.54, "HISS": 3.45, "HSE06, relaxed": 2.57}, "calculated_static_permittivity_in_the_correction": 12.9, "charges": [{"charge": "+1", "starting_structures": "59, of which 10 went to another place or bonding", "hydrogen_is": "a hydroxyl", "hydrogen": [{"nearest_O_Å": 0.974, "next_O_Å": 2.1, "between_those_O_Å": 3.0, "nearest_O's_metals": "In at 2.18 Å (6 O), In at 2.35 Å (6 O), In at 2.36 Å (6 O)", "Bader_charge_e": 0.59}], "from_the_chosen_site_Å": 3.45, "film's_change": {"furthest_move": "O by 0.24 Å"}, "atoms_within_3.5_Å_xyz": "H 0.00 0.00 0.00; O -0.87 0.43 0.05; O 1.74 -0.58 -1.03; In -2.46 -0.95 -0.50; O 0.23 -2.38 1.35; In -0.37 2.73 -0.11; O 2.26 0.02 1.68; In 2.06 -1.87 0.64; In 0.54 -1.11 -2.65; O 1.33 2.42 -1.25; In -1.99 1.22 1.96; Ga 2.56 1.06 -1.41; O -0.01 2.33 2.08; O -0.12 0.90 -3.03; O -1.42 -1.70 -2.25; Ga 1.46 1.35 2.66; Ga -1.00 -1.90 2.63; O -1.16 -0.21 3.24; O -2.22 -2.34 1.29", "H's_wavenumbers_cm⁻¹": [3586, 961, 611], "formation_energy_eV": {"r²SCAN": -0.88, "HSE06": -0.68, "DD-PBE0": -0.26, "HISS": -0.36, "HSE06, relaxed": -0.64}, "of_which_the_images'_correction_in_r²SCAN_eV": 0.12, "to_add_for_a_free_energy_eV": {"for its H, against 0.05 bar of H₂": {"100 °C": 0.43}}}, {"charge": "0", "searched_without": "any start from the hydroxyl beside trapped electrons, which with one electron may be a form too, and the lowest", "starting_structures": "2, of which 1 trapped their charge elsewhere in the film and 1 gave electrons to the conduction band", "no_form": "r²SCAN found none here, and the hybrids weren't tried."}, {"charge": "−1", "searched_as": "H⁻ on metal", "starting_structures": "45, of which 3 went to another place or bonding and 10 gave electrons to the conduction band", "hydrogen_is": "H on metal", "hydrogen": [{"nearest_O_Å": 2.447, "its_metals": "Ga at 1.59 Å (3 O), In at 2.16 Å (5 O)", "Bader_charge_e": -0.44}], "from_the_chosen_site_Å": 3.0, "film's_change": {"furthest_move": "O by 1.95 Å", "move_over_0.5_Å": "1 O", "bonds_broken": "1 Ga–O", "bonds_made": "2 In–O"}, "atoms_within_3.5_Å_xyz": "H 0.00 0.00 0.00; Ga -1.49 0.01 0.54; In 1.17 0.10 -1.81; O 1.49 -1.58 1.13; O 1.62 1.90 -0.74; O -2.56 -0.60 -0.82; O -1.54 -1.31 1.90; O -2.00 1.66 1.09; O -0.67 -0.34 -2.72; Ga 0.19 -1.71 2.45; Zn -1.46 -1.92 -1.85; O 1.65 -1.94 -1.76; Ga 0.84 3.19 0.31; O 0.70 -0.06 3.33; O 0.65 2.69 2.06; O -1.46 2.37 -2.09; In 1.28 -3.25 -0.16", "H's_wavenumbers_cm⁻¹": [1816, 777, 642], "formation_energy_eV": {"r²SCAN": 0.91, "HSE06": 0.9, "DD-PBE0": 0.47, "HISS": 0.53, "HSE06, relaxed": 0.86}, "of_which_the_images'_correction_in_r²SCAN_eV": 0.1, "to_add_for_a_free_energy_eV": {"for its H, against 0.05 bar of H₂": {"100 °C": 0.32, "250 °C": 0.44}}}, {"charge": "−1", "searched_as": "a hydroxyl beside two trapped electrons", "starting_structures": "100, of which 47 gave electrons to the conduction band, 18 went to another place or bonding and 7 trapped their charge elsewhere in the film", "hydrogen_is": "a hydroxyl", "hydrogen": [{"nearest_O_Å": 0.985, "next_O_Å": 1.66, "between_those_O_Å": 2.63, "nearest_O's_metals": "Zn at 2.02 Å (5 O), In at 2.29 Å (5 O), In at 2.34 Å (4 O)", "Bader_charge_e": 0.58}], "trapped_electrons": {"of_the_highest_filled_level": "Ga with 3 O has 24% (and gains 0.69 e), In with 4 O has 17% (and gains 0.45 e)", "closest_of_those_metals": "Ga–In at 2.72 Å, against 3.61 in the perfect film"}, "from_the_chosen_site_Å": 2.96, "film's_change": {"furthest_move": "O by 2.19 Å", "move_over_0.5_Å": "3 O and 1 In", "bonds_broken": "1 In–O and 3 Ga–O", "bonds_made": "1 In–O and 2 Zn–O"}, "atoms_within_3.5_Å_xyz": "H 0.00 0.00 0.00; O 0.64 -0.46 0.60; O -0.76 0.98 -1.10; Zn -0.57 -1.45 1.88; In 1.22 1.59 -1.48; In 0.87 -2.20 -0.88; In -1.72 1.76 0.76; O 1.83 -0.63 -1.82; O -0.76 -2.74 0.34; O -1.33 0.24 2.59; In 2.01 0.85 1.95; O 2.49 1.94 0.11; O -3.15 0.26 0.70; Ga -1.61 0.70 -2.75; O -0.20 3.03 1.39", "H's_wavenumbers_cm⁻¹": [3255, 1071, 1028], "trapped_electrons'_Kohn–Sham_level_eV": {"r²SCAN": -0.62, "HSE06": -1.25, "DD-PBE0": -2.15, "HISS": -1.8, "HSE06, relaxed": -1.33}, "formation_energy_eV": {"r²SCAN": 1.0, "HSE06": 0.82, "DD-PBE0": 0.4, "HISS": 0.54, "HSE06, relaxed": 0.77}, "of_which_the_images'_correction_in_r²SCAN_eV": 0.11, "to_add_for_a_free_energy_eV": {"for its H, against 0.05 bar of H₂": {"100 °C": 0.45}}, "relaxed_at_+1,_in_r²SCAN_at_the_lower_cutoff": {"over_the_form_given_at_+1_eV": 0.29, "film's_furthest_atom_from_its_first_place_Å": 1.63}}], "level_(+1/−1)_from_the_conduction_edge_eV": {"r²SCAN": 0.9, "HSE06": 0.75, "DD-PBE0": 0.33, "HISS": 0.45, "HSE06, relaxed": 0.71}, "that_level_with_each_form_at_−1_eV": {"searched as H⁻ on metal": {"r²SCAN": 0.9, "HSE06": 0.79, "DD-PBE0": 0.37, "HISS": 0.45, "HSE06, relaxed": 0.75}, "searched as a hydroxyl beside two trapped electrons": {"r²SCAN": 0.94, "HSE06": 0.75, "DD-PBE0": 0.33, "HISS": 0.45, "HSE06, relaxed": 0.71}}, "stable_charge_at_the_conduction_edge,_before_any_hop": {"r²SCAN": "+1", "HSE06": "+1", "DD-PBE0": "+1", "HISS": "+1", "HSE06, relaxed": "+1"}, "those_methods_agree_on_it": true, "notes": ["In the first form at −1, the film doesn't go back once the defect is undone, but in r²SCAN stays 0.27 eV over where it began.", "In the second form at −1, a start whose charge was trapped further off, and so doesn't count as this defect's, lay 0.2 eV lower in the search.", "In the second form at −1, the film doesn't go back once the defect is undone, but in r²SCAN stays 0.27 eV over where it began."], "note_on_the_runs": "A run of rough relaxations has up to four, with the time of all and the steps of the longest.", "run_times": ["rough r²SCAN relaxations of a search, in our DFT code, 29 runs (174 to 175 atoms): 34 to 697 s each on 8 vCPUs (AMD EPYC, Intel Xeon).", "relaxations with a learned potential, and not DFT, 2 runs (175 atoms): 4 to 6 s each on one shared H100.", "r²SCAN relaxation and single point, in our DFT code, 5 runs (174 to 175 atoms): 174 to 605 s each on 8 vCPUs (AMD EPYC, Intel Xeon).", "single points in HSE06, DD-PBE0, HISS, with the search for lower states, in our DFT code, 3 runs (175 atoms): 42 to 59 s each on one H100.", "HSE06 relaxation and single point, in our DFT code, 3 runs (175 atoms): 24 to 28 s each on one H100.", "r²SCAN force constants by finite differences, in our DFT code, 3 runs (175 atoms): 253 to 1,610 s each on 8 vCPUs (AMD EPYC, Intel Xeon).", "rough r²SCAN relaxations of a search, in our DFT code, 29 runs (174 to 175 atoms): 164 to 1,877 s each on 4 vCPUs (AMD EPYC, Intel Xeon).", "the molecule H₂ in each method, in our DFT code (2 atoms): 59 s on one H200.", "rough r²SCAN relaxations of a search, in our DFT code (174 atoms): 13 s on one H200.", "r²SCAN relaxation and single point, in our DFT code (174 atoms): 17 s on one H200.", "single points in HSE06, DD-PBE0, HISS, with the search for lower states, in our DFT code (174 atoms): 57 s on one H200.", "HSE06 relaxation and single point, in our DFT code (174 atoms): 25 s on one H200.", "single points in r²SCAN, HSE06, DD-PBE0, HISS, with the search for lower states, in our DFT code (174 atoms): 138 s on one H200.", "single points in HSE06, with the search for lower states, in our DFT code (174 atoms): 40 s on one H200."]}